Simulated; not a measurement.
{"formula": "Cs5OCl2F", "space_group": "Cmc2_1", "property": "Bader charges", "method": {"name": "r²SCAN+rVV10, with Bader's analysis of the density", "program": "our DFT code", "known_error": "In our tests on over 100 crystals, our DFT code's and VASP's mean charges of an element differed by 0.01 e in the median, and by about 0.3 e at most, in perchlorates, where our DFT code's match a calculation with all the electrons."}, "notes": ["Sites are numbered by element in the order of the structure's list, and are given only where an element's atoms differ by 0.05 e or more.", "A Bader charge is not an oxidation state: in a salt it's usually smaller, and in an alloy it also counts how the atoms share the space.", "Our own script averages the atoms' charges, and gives any maximum of the density on a bond between two like atoms of a non-metal or metalloid to those atoms.", "The remaining notes are on the crystal's structure and ground state.", "The gap in r²SCAN+rVV10 is typically 20 to 30% too narrow, by our tests."], "structure": {"cell": {"a": 4.492, "b": 19.402, "c": 14.26}, "sites": [["Cs", "4a", 0, -0.0039, 0], ["Cs", "4a", 0, 0.1422, 0.2836], ["Cs", "4a", 0, 0.1908, 0.8952], ["Cs", "4a", 0, 0.2255, 0.6311], ["Cs", "4a", 0, 0.426, 0.2202], ["O", "4a", 0, 0.2844, 0.264], ["Cl", "4a", 0, 0.3651, 0.9773], ["Cl", "4a", 0, 0.3972, 0.5979], ["F", "4a", 0, 0.0421, 0.8231]], "relaxed_in": "r²SCAN+rVV10", "starting_structure": "a calculated one from the Alexandria database"}, "values": {"mean_charges_e": {"Cs": 0.81, "O": -1.46, "Cl": -0.86, "F": -0.88}, "charges_of_unlike_sites_e": {"Cs1": 0.85, "Cs2": 0.81, "Cs3": 0.79, "Cs4": 0.78, "Cs5": 0.82}, "mean_basin_volumes_Å3": {"Cs": 38.3, "O": 20.5, "Cl": 37.3, "F": 19.3}}, "ground_state": {"method": "r²SCAN+rVV10", "program": "our DFT code", "energy_above_hull_meV_per_atom": 43, "magnetic_order": "none"}, "run_times": {"this_property": ["Our DFT code, r²SCAN+rVV10 single point with Bader charges (18 atoms, 80 k-points): 40 s on 16 vCPUs (Intel Xeon)."]}}